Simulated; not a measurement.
{"formula": "Cs2PdCl2F2", "space_group": "Cmmm", "property": "spin–orbit splittings at the band edges", "method": {"name": "r²SCAN with spin–orbit coupling", "program": "dft", "known_error": "In our tests on 11 semiconductors with no atom heavier than tellurium, r²SCAN's split-off energies were typically 5% under the measured ones (in Carrier and Wei, arXiv:cond-mat/0403409), while its gaps are usually too narrow, and its spin splittings have had only one test against measurement (Sakano et al., arXiv:1205.3005)."}, "notes": ["The bands, and so the gap, were made self-consistent with spin–orbit coupling, with no atom moved.", "The crystal has an inversion, which with time reversal keeps every level twofold, so no band's spins are split.", "Coordinates of k are in the reciprocal axes of the conventional cell.", "The remaining notes are on the crystal's structure and ground state.", "In our tests on compounds of Rh, Ir, Pd, Pt or Au with oxygen or a halogen, the gap in r²SCAN+rVV10 was typically 30 to 50% narrower than HSE06's, which may itself be too wide."], "caution": "Some of these results are doubtful; see the notes after them.", "structure": {"cell": {"a": 8.235, "b": 11.011, "c": 4.189}, "sites": [["Cs", "4e", 0.25, 0.25, 0], ["Pd", "2c", 0.5, 0, 0.5], ["Cl", "4h", 0.2191, 0, 0.5], ["F", "4j", 0, 0.3203, 0.5]], "relaxed_in": "r²SCAN+rVV10", "starting_structure": "a calculated one, made by putting other elements into a structure from the Materials Project or the Crystallography Open Database and relaxing it with the learned potential PET-OMat"}, "values": {"r²SCAN_gap_without_the_coupling_eV": 2.0, "r²SCAN_gap_with_the_coupling_eV": 1.95, "valence_top_at": "zone-boundary point k = (0, 1, 0)", "conduction_bottom_at": "near k = (0, 1, 0.46)", "valence_spin_splitting_meV": 0, "valence_spin_splitting_coefficient_α_eV_Å": 0, "conduction_spin_splitting_meV": 0, "conduction_spin_splitting_coefficient_α_eV_Å": 0}, "ground_state": {"method": "r²SCAN+rVV10", "program": "dft", "energy_above_hull_meV_per_atom": 2, "magnetic_order": "none"}, "notes_on_the_results": {"notes": ["Without the coupling, the valence edge at the zone-boundary point k = (0, 1, 0) has three levels within 272 meV. With it, the second pair of levels there lies 246 meV lower than the first, and the third 371 meV lower. The closest fit to one threefold level has a split-off energy of 213 meV, with the reverse of the coupling's sign in p orbitals. That doesn't count as a value, since unrelated levels can fit an energy so far under their spread by chance.", "Without the coupling, the conduction edge isn't a threefold level that lies clear of the other bands, so it gets no split-off energy."]}, "run_times": {"this_property": ["r²SCAN single point, 2 runs (7 atoms): 8 s (54 k-points) and 15 s (224 k-points) on 4 vCPUs (Intel Xeon).", "r²SCAN single point with band energies, 3 runs (7 atoms, 54 k-points): from 6 s (bands at 24 k-points) to 14 s (bands at 77 k-points) on 4 vCPUs (Intel Xeon), summing to 31 s.", "r²SCAN+SOC single point with band energies (7 atoms, 54 k-points, with a search for the band edges over many further k-points): 8 s on 16 vCPUs (AMD EPYC).", "Together these used 5.7 vCPU-minutes."]}}